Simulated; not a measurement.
{"formula": "ZrOsSi", "space_group": "Pnma", "property": "Seebeck coefficient against doping and temperature", "of": {"carriers": "holes"}, "method": {"name": "Boltzmann equation at a constant relaxation time, on r²SCAN's bands with spin–orbit coupling", "program": "The DFT code and BoltzTraP2 26.3.1", "known_error": "In our tests on six undoped semimetals at 300 K, it had the wrong sign in four, and missed the measured coefficients by 9 to 177 μV/K. In later tests with the DFT code on ScAs and WSi₂, whose bands overlap by over 1 eV, it had the right signs, and missed their small coefficients by up to 7 μV/K. Our only test on a doped crystal whose bands overlap by over 0.1 eV in r²SCAN was Cu₃SbSe₄, which is really a semiconductor, and there it missed measured coefficients by up to 340 μV/K."}, "notes": ["BoltzTraP2 interpolated the bands from 628 k-points that symmetry leaves distinct, and misses further points near the edges by about 2 meV.", "In an intermetallic compound of a transition metal, HSE06 can make the gap far too wide.", "Each mass is that of one parabolic band with as many holes and the same conductivity or Seebeck coefficient. Those are of the holes alone, and count the undoped crystal's own among them.", "The values without an axis are for grains of all orientations side by side.", "While one sign of carrier conducts, the coefficient depends on how the relaxation time changes with energy, and not on its length. The second set of values has scattering in proportion to the density of states, which in doped crystals missed measurements by more, nearly always falling short, and sometimes had the wrong sign. Among undoped semimetals it had the measured sign in CoSi, NbP, NbAs, TaAs and ScAs, but on r²SCAN's bands not in Fe₂VAl.", "Doping only moves the Fermi level in the static crystal's bands, which is crude at 10²¹ per cm³. Phonon drag and polarons are left out, and whether the crystal can be so doped or so heated isn't calculated."], "caution": "Some of these results are doubtful; see the notes after them.", "structure": {"cell": {"a": 6.44, "b": 4.071, "c": 7.41}, "sites": [["Zr", "4c", 0.0083, 0.25, 0.1857], ["Os", "4c", 0.1616, 0.25, 0.5588], ["Si", "4c", 0.2896, 0.25, 0.8794]], "relaxed_in": "r²SCAN", "starting_structure": "a calculated one from the Materials Project"}, "values": {"net_doping_per_cm3": [1e+18, 1e+19, 1e+20, 1e+21], "seebeck_coefficient_microvolt_per_K": {"300 K": [2, 3, 19, 59], "600 K": [-10, -9, 3, 71], "900 K": [-26, -25, -19, 37]}, "seebeck_coefficient_with_scattering_by_density_of_states_microvolt_per_K": {"300 K": [12, 12, 12, -32], "600 K": [-3, -3, -4, -18], "900 K": [-20, -20, -20, -19]}, "seebeck_coefficient_by_axis_microvolt_per_K": {"a": {"300 K": [-47, -45, -15, 66], "600 K": [-80, -79, -65, 40], "900 K": [-100, -99, -95, -39]}, "b": {"300 K": [5, 8, 45, 93], "600 K": [36, 38, 54, 125], "900 K": [47, 48, 56, 110]}, "c": {"300 K": [20, 20, 22, 24], "600 K": [6, 7, 12, 38], "900 K": [-25, -25, -20, 14]}}, "conductivity_over_relaxation_time_1e18_per_ohm_m_s": {"300 K": [17, 17, 17, 33], "600 K": [25, 25, 25, 32], "900 K": [36, 36, 35, 37]}, "conductivity_over_relaxation_time_by_axis_1e18_per_ohm_m_s": {"a": {"300 K": [11, 11, 10, 22], "600 K": [21, 21, 20, 21], "900 K": [34, 33, 33, 28]}, "b": {"300 K": [10, 10, 11, 36], "600 K": [21, 21, 21, 35], "900 K": [34, 34, 34, 42]}, "c": {"300 K": [28, 28, 29, 40], "600 K": [32, 32, 32, 39], "900 K": [40, 40, 40, 41]}}, "undoped_seebeck_coefficient_microvolt_per_K": {"300 K": 1, "600 K": -10, "900 K": -26}, "undoped_seebeck_coefficient_with_scattering_by_density_of_states_microvolt_per_K": {"300 K": 12, "600 K": -3, "900 K": -20}, "undoped_seebeck_coefficient_by_axis_microvolt_per_K": {"a": {"300 K": -48, "600 K": -80, "900 K": -100}, "b": {"300 K": 4, "600 K": 36, "900 K": 47}, "c": {"300 K": 20, "600 K": 6, "900 K": -25}}, "undoped_conductivity_over_relaxation_time_1e18_per_ohm_m_s": {"300 K": 17, "600 K": 25, "900 K": 36}, "undoped_conductivity_over_relaxation_time_by_axis_1e18_per_ohm_m_s": {"a": {"300 K": 11, "600 K": 21, "900 K": 34}, "b": {"300 K": 10, "600 K": 21, "900 K": 34}, "c": {"300 K": 28, "600 K": 32, "900 K": 40}}, "undoped_carriers_of_each_sign_per_cm3": {"300 K": 1.6e+20, "600 K": 3.6e+20, "900 K": 7e+20}, "fermi_level_below_the_valence_band_top_eV": {"300 K": [0.21, 0.21, 0.23, 0.32], "600 K": [0.21, 0.21, 0.22, 0.29], "900 K": [0.2, 0.2, 0.21, 0.27]}, "conductivity_mass_in_electron_masses": {"300 K": [0.39, 0.39, 0.43, 0.87], "600 K": [0.69, 0.69, 0.73, 1.1], "900 K": [1.1, 1.1, 1.1, 1.4]}, "seebeck_mass_in_electron_masses": {"300 K": [0.7, 0.71, 0.84, 2.1], "600 K": [1.3, 1.3, 1.4, 2.1], "900 K": [1.8, 1.8, 1.9, 2.2]}, "highest_power_factor_over_relaxation_time_1e10_W_per_m_K2_s": {"300 K": 11, "600 K": 16, "900 K": 5.0}, "doping_at_that_power_factor_per_cm3": {"300 K": 1e+21, "600 K": 1e+21, "900 K": 1e+21}, "seebeck_coefficient_at_that_power_factor_microvolt_per_K": {"300 K": 59, "600 K": 71, "900 K": 37}, "overlap_of_these_bands_eV": 0.25}, "ground_state": {"method": "r²SCAN", "program": "dft", "energy_above_hull_meV_per_atom": 5, "magnetic_order": "none"}, "notes_on_the_results": {"notes": ["The undoped crystal's own electrons and holes change the coefficient by 10 μV/K or more up to 10²⁰ per cm³ at 300 K, up to 10²¹ at 600 K and up to 10²¹ at 900 K, and the second set's often at heavier doping and lower temperature too. Those values, of which some even have their sign reversed, hang on the overlap, and on giving electrons and holes the same relaxation time. HSE06 gives these bands a gap of 0.02 eV.", "The bands have an overlap of 0.25 eV, against an overlap of 0.24 eV without spin–orbit coupling. A narrow gap or an overlap can change much with the method, and these results with it.", "Within 0.3 eV of their top, the valence bands have maxima at Γ (one valley) and at a point near k = (0.47, 0.22, 0.5) (2 valleys, shared by 2 bands, 0.22 eV lower). Here k is in the reciprocal axes of the conventional cell. Valleys with a barrier of under 15 meV between them count as one.", "If the real crystal has a gap, even HSE06 may leave it too narrow or closed, since the structure was relaxed without one, which can move the bonds that set it.", "The undoped values hang on the overlap, and the coefficient above all on the assumption that electrons and holes have the same relaxation time.", "The highest power factor is sought among the dopings of 10¹⁷ to 10²¹ per cm³ that give the coefficient the carriers' own sign, and leave the Fermi level within 0.5 eV of the overlap. At 300, 600 and 900 K it is still rising at one of those limits. At 300, 600 and 900 K its coefficient is under 100 μV/K in size, so the carriers' own conduction of heat would leave a poor thermoelectric.", "The remaining notes are on the crystal's structure and ground state.", "The crystal lies 5 meV per atom above another structure of this formula, one built by analogy with a form of HfOsSi, in space group Ima2."]}, "run_times": {"this_property": ["r²SCAN+SOC single point with band energies, 4 runs (12 atoms, 280 k-points): from 29 s (bands at 48 k-points) to 63 s (bands at 257 k-points) on 16 vCPUs (AMD EPYC), summing to 2.9 min.", "BoltzTraP2, band interpolation and Boltzmann transport (12 atoms, 12 bands, 628 irreducible k-points): 30 s on 4 vCPUs (AMD EPYC).", "BoltzTraP2, band interpolation and search for valleys (12 atoms, 12 bands, 628 irreducible k-points): 24 s on 4 vCPUs (AMD EPYC).", "Together these used 50 vCPU-minutes."]}}